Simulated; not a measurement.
{"formula": "BaIn2O4", "space_group": "P2_1/m", "property": "point defect", "of": {"defect": "F on O's site", "site": ["O", "2e", 0.0396, 0.25, 0.6946]}, "method": {"name": "r²SCAN supercell at one k-point, searched from several starting structures in PBEsol, corrected for its size, and set against HSE06's band edges", "program": "VASP 6.6.1, with our DFT code for the band edges and the permittivity, and pydefect 0.10.1 for the correction"}, "notes": ["The remaining notes are on the crystal's structure and ground state.", "The gap in r²SCAN is typically 20 to 30% too narrow, by our tests."], "caution": "Some of these results are doubtful; see the notes after them.", "values": {"host_band_gap_eV": 3.7, "stable_charges": [1, 0], "transition_levels": [{"charges": "+1/0", "above_valence_band_eV": 3.67, "below_conduction_band_eV": 0.03, "kind": "shallow donor"}], "formation_energy_with_fermi_level_at_valence_band_top_eV": {"+1": -2.01, "0": 1.66, "-1": 5.38}, "formation_energy_with_fermi_level_in_mid_gap_eV": -0.16, "growth_for_these_energies": {"favours_the_defect": "most", "chemical_potentials_from_elements_at_0_K_eV": {"F": -4.84, "O": -3.07}, "in_equilibrium_with": ["solid BaF₂ from the Materials Project", "solid InO from Alexandria"]}}, "structure": {"cell": {"a": 6.379, "b": 4.352, "c": 8.09, "beta": 101.19}, "sites": [["Ba", "2e", 0.2315, 0.25, 0.4267], ["In", "2e", 0.3457, 0.25, 0.8684], ["In", "2e", 0.8442, 0.25, 0.8883], ["O", "2e", 0.0396, 0.25, 0.6946], ["O", "2e", 0.1454, 0.25, 0.0702], ["O", "2e", 0.5593, 0.25, 0.6895], ["O", "2e", 0.6376, 0.25, 0.0693]], "relaxed_in": "r²SCAN", "starting_structure": "a calculated one from the Open Quantum Materials Database"}, "ground_state": {"method": "r²SCAN", "program": "our DFT code", "energy_above_hull_meV_per_atom": 0, "magnetic_order": "none"}, "notes_on_the_results": {"notes": ["Charges from +1 to −1 were calculated, in a supercell of 70 atoms whose images lie 10.2 Å apart. There, at one mean-value k-point, away from Γ, VASP relaxed 13 defect structures with PBEsol, and then, with r²SCAN, the best at each charge that the defect held. A relaxation stops, often at its first step in the second functional, once it is predicted to gain under 4 meV more in the first or 8 meV in the second, and that gain is counted. One that runs out of steps may have up to 50 meV left. The size correction (after Kumagai and Oba) uses a static permittivity of 10.5 to 13.6 by axis. Of three sites it is on the one that is lowest at a charge of +1, by 0.06 and 0.41 eV in PBEsol. Its other charges were started only there, and on another site its levels may differ. Of the four sites that O has, only three were calculated.", "Aligned by the mean electrostatic potential, HSE06's valence-band top lies 0.72 eV below r²SCAN's, and its conduction-band bottom 0.21 eV above r²SCAN's, whose gap is 2.78 eV with the supercell's settings. Unless it is said below, a deep level stays put while those edges move, so its depth changes by that edge's shift.", "The level (+1/0) is shallow: no deeper state of its electron was found by a search that began in PBEsol, and a hydrogen-like model with a calculated band mass of 0.34 free-electron masses binds it by roughly 0.03 eV. No negative state was found to be stable in the gap (though −1 misses by only 0.02 eV).", "At a charge of +1, it has 2 In at 2.34 Å and 3 Ba at 2.74 to 2.91 Å, where O had 2 In at 2.18 Å and 3 Ba at 2.69 to 2.83 Å.", "At a charge of −1 it or the atoms near it can rearrange, but the best such structure that was found misses being stable by 0.02 eV where it comes nearest: it has 3 Ba at 2.51 to 2.54 Å and 3 O at 2.84 Å, where O had 2 In at 2.18 Å and 3 Ba at 2.69 to 2.83 Å (of which 2 In are now 3.45 to 4.04 Å away), and lies 2.1 Å off the site.", "At a charge of −1 the extra electrons spread widely from each of the search's usual starting structures that settled in PBEsol, whose conduction band lies too low. So four distorted starting structures were relaxed again at a k-point where that band lies 0.61 eV higher. The lowest structure that kept those electrons localised was relaxed in r²SCAN at the usual k-point, and kept them there too.", "F₂ and O₂ are taken as no richer than at 1000 K and 1 bar, and all else is at 0 K. With the Fermi level less than 2.01 eV above the valence-band top its energy is below zero, so it would form until it had pushed the Fermi level back.", "Only the nearest neighbours are listed, so longer bonds may be left out. HSE06 often makes so wide a gap too narrow, by a few tenths of an eV or, in the widest, by over 2 eV, so levels may lie further from one edge or both than is given, and one just inside the true gap may be missed. The edges' error also passes into the formation energies of charged states, and of those with a shallow or localised carrier."], "on_the_method": {"known_error": "Twenty donors' levels were 0.15 eV from measured ones on average, but the seven deeper than 0.1 eV were 0.4 off and the worst 1.4; formation energies were 0.5 eV off for Schottky and Frenkel pairs, nearly all in halides, and a like calculation of neutral oxygen vacancies was 0.8 eV off."}}, "run_times": {"this_property": ["Our DFT code, r²SCAN single point (14 atoms, 48 k-points): 9 s on 4 vCPUs (AMD EPYC).", "Our DFT code, HSE06 single point with band energies (14 atoms, 50 k-points, bands at 1 k-point): 73 s on 16 vCPUs (AMD EPYC).", "Our DFT code, r²SCAN single point with band energies (14 atoms, 80 k-points, bands at 4 k-points): 11 s on 4 vCPUs (AMD EPYC).", "Our DFT code, r²SCAN DFPT Γ-point phonons, permittivity and Born charges with their ground state (14 atoms, 72 k-points, further k-points of its own for the field's response): 38 s on 16 vCPUs (AMD EPYC).", "pydefect, finite-size charge corrections, 16 runs: 2 to 3 s each on 4 vCPUs (AMD EPYC), summing to 37 s.", "Its runs, timed or not, include those on the perfect crystal, and any on an element, but not those behind its hull of competing phases."]}}